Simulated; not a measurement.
{"formula": "Ti2VB6", "space_group": "P6/mmm", "property": "optical response and colour of a metal", "method": {"name": "r²SCAN", "program": "dft", "known_error": "In our tests on 21 metals, its reflectance near 633 nm missed the measured one by 4 percentage points in the median, but by 19 to 28 in copper, TiN and AuAl₂, and in an earlier test by 38 in VN."}, "notes": ["The spectrum is that of independent particles, without local fields or spin–orbit coupling. The free electrons' damping isn't calculated, but taken as 0.1 eV. The transitions between bands are smeared by 0.1 eV, and their lifetimes, which would smooth peaks and dips, are left out.", "A reflectance is a flat surface's at normal incidence, and the colour is that of its mirror reflection in daylight. They and ε are means over polarisations. The film is free-standing and has that mean ε, and the sunlight is AM1.5G. The sphere is far smaller than the wavelength, and a value for a range is a mean over photon energy.", "The lowest plasmon is taken as the first energy at which ε₁ rises through zero with an ε₂ under 2, or under 5 if that zero is sharp. The strongest peak of energy loss can lie far higher. Over 8 eV ε₁ often grazes zero, so the plasmon can be many eV wide, and another zero could have counted. Its energy hasn't been tested against measurement."], "values": {"unscreened_plasma_energy_of_free_electrons_eV": 5.36, "least_unscreened_plasma_energy_over_polarisations_eV": 5.31, "polarisation_of_plasmon_and_onset": "none, as they are those of the mean ε", "lowest_plasmon_eV": 23.7, "interband_onset_eV": null, "reflectance_percent": {"450 nm": 51, "550 nm": 56, "633 nm": 59, "650 nm": 58}, "permittivity_at_633_nm": {"ε1": -0.56, "ε2": 26}, "interband_ε2": {"0.5 eV": 27, "0.75 eV": 29, "1 eV": 24, "1.25 eV": 20, "1.5 eV": 23, "2 eV": 25, "3 eV": 13, "5 eV": 9.1}, "plasmonic_quality_−ε1/ε2_at_633_nm": 0.02, "colour_CIELAB": {"L*": 80, "a*": 1, "b*": 5, "C*": 5}, "sunlight_absorbed_by_an_opaque_piece_percent": 42, "daylight_through_a_10_nm_film_percent": 21, "width_of_hyperbolic_range_eV": 0.0, "absorption_of_a_small_sphere_in_water_um2_per_um3": {"400 to 700 nm": 15, "700 to 1350 nm": 5.5}, "mean_interband_ε2_from_800_to_2500_nm": 24}, "structure": {"cell": {"a": 5.217, "c": 3.15}, "sites": [["Ti", "2c", "1/3", "2/3", 0], ["V", "1a", 0, 0, 0], ["B", "6k", 0.3317, 0, 0.5]], "relaxed_in": "r²SCAN", "starting_structure": "a calculated one from the Alexandria database"}, "ground_state": {"method": "r²SCAN", "program": "dft", "energy_above_hull_meV_per_atom": 8, "magnetic_order": "none"}, "notes_on_the_results": {"notes": ["The free electrons' plasma energy is 5.36 eV (5.3 across c and 5.5 along c). The mean ε₁ first rises through zero at 1.25 eV, but with an ε₂ of 21 that is too damped to count as a plasmon. The lowest zero that is sharp, or has little loss, is the plasmon at 23.70 eV.", "Up to 8 eV, the mean ε₂ of the transitions between bands has a local peak of 27 at 1.8 eV. It is already over 1 at 0.3 eV, the lowest energy that is looked at, so no onset is given. A clear window, in which it stays under 1 just above the plasmon, is looked for only where the plasmon lies under 5 eV.", "At 633 nm, by axis, ε is −2.6 + 25i across c and 3.6 + 29i along c.", "The absorption of a small sphere of it in water has no strong, clear peak between 0.5 and 5 eV, but rises to 51 μm² per μm³ by 5 eV. The sphere's plasmon needs ε₁ near −3.5 and a small ε₂.", "From 4.87 eV to 7.57 eV, ε₁ is negative for one polarisation and positive for another, and that is the widest of several such stretches. But to count as hyperbolic it has to be larger in size than ε₂ in both, and no such range is 0.05 eV wide. Within that stretch it comes nearest at 5.52 eV, where ε is 2.0 + 7.1i across c and −2.8 + 9.8i along c."]}, "run_times": {"this_property": ["r²SCAN single point with independent-particle optics (9 atoms, 1,134 k-points, 73 bands, k·p interpolation between the k-points): 43 s on 4 vCPUs (AMD EPYC)."]}}